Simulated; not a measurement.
{"what": "the Al 2p, Hf 4f and O 1s XPS lines at a defect", "defect": "a vacancy of O", "place": "1.8 Å from the electrode's outer plane at interface 1", "stack": "amorphous HfO₂ between Ti₃AlC(001) electrodes", "series": ["XPS lines: A vacancy of O, in a stack of amorphous HfO₂ between Ti₃AlC(001) electrodes, by its depth", "XPS lines: A vacancy of O at the interface, for amorphous HfO₂ between electrodes, by the electrode"], "model": "The clean cell has 285 atoms and an area of 139 Å², with sides of 11.8 and 11.8 Å. It repeats the electrode and the oxide with no vacuum, so it's a shorted capacitor with two interfaces, whose outer planes of metal are 18.5 Å apart. The electrode is 5 atomic planes of cubic antiperovskite Ti₃AlC(001), ending in its planes of Ti and Al, as a stand-in for TiAlC. It has r²SCAN's lattice. The oxide has its exact formula, with no further oxygen for the electrode. So thin a glass lies partly in layers along the electrodes. The learned potential PET-MAD melted the oxide and cooled it over 19 ps to its bulk's density, with springs that kept the electrode whole and the layers from mixing. r²SCAN took the lowest of 3 such stacks, tried 14 local disturbances on it (none of the last round lowered it by over 0.06 eV), and relaxed its atoms and period. It is one model, and a real interface has many structures. A barrier comes from a straight line through the oxide's inner potentials, extended towards the metal, though in a glass they can bend. ", "method": "XPS binding energies by ΔSCF in VASP 6.6.1, with plane waves to 420 eV and PAW potentials, in the meta-GGA r²SCAN, the meta-GGA LAK and the GGA PBEsol, each self-consistent. A binding energy is the total energy with one core electron taken from one atom, less the ground state's, with the atoms held. The valence electrons relax about the hole. The hole is spherical and has no spin, and the other core electrons are frozen, so there are no multiplets, spin–orbit splittings, satellites or widths. The structures were relaxed beforehand in our DFT code's r²SCAN. The runs have the one k-point (¼, ¼, 0), 0.2 eV of Gaussian smearing and no spin. The electron goes to the Fermi level, so the cell stays neutral. The hole's periodic images are removed by this study's own model of a Gaussian charge between grounded plates, with the oxide's calculated optical permittivity. The metal's electrons screen the hole, partly on its own atom, whose gain is counted in the bands within about 1 eV of the Fermi level. Holes are made only in the metal and within about 5.5 Å of it, since in so small a cell a further one and its images can pull the oxide's conduction band down to the Fermi level. The defect has the lowest form that a search found near its site, from starts that were built by rule or proposed by learned potentials. It's named as it was built, and its bonds show what it became. Only a few of the added and near atoms have a hole. Most near ones were picked for a bond to an added atom or for the largest change of their potential in our DFT code, so they aren't typical. The Fermi level sets its charge. Its own images are removed by that model too, with the static permittivity and a charge that is fitted to the far atoms' levels. The PAW files are Al_GW, C, Hf_sv_GW, O and Ti_sv. Where mixing didn't settle, a run went on by direct minimisation, and any error from FEXCP is that first try's.", "known_errors": "Against measurements, this study's HSE06 values (r²SCAN's at metals) were off on average by 0.32 eV (28.4%) in 55 shifts of atoms at interfaces or defects (with the right sign in 50 of the 51 of 0.3 eV or more), 0.33 eV (12.1%) in 16 shifts between layers (with the right sign in 16 of the 16 of 0.3 eV or more) and 0.42 eV (42% of a typical shift of 1 eV) in 38 lines counted from another element's or from a metal's Fermi level. Our marks are 25% with nine right signs in ten for each of the first two groups, and 0.5 eV for the third. By those, the first misses. Without GeO₂'s values, whose miss led us to change Ge's PAW file, the first group was 0.29 eV (26.6%) off, and the first misses. 49 more measured values have no calculated one. A measured peak's assignment to a bonding is itself often inferred, and some were measured on another shell, as Ga's and Ge's 3d. Of the shifts in the first two groups, O's 12 were 0.50 eV (32.1%) off. As a test of the frozen core, HSE06's shifts between gas molecules were set against all-electron ΔSCF in PySCF: Al 2p was, on average over 2 shifts, 0.15 eV (12%) off; Hf 4f was, on average over 3 shifts, 0.29 eV (21%) too large; O 1s was, on average over 15 shifts, 0.02 eV (1%) off. The oxide's binding energies include this model's interface dipole, and are probably too high: against 18 measurements, such stacks' barriers for electrons in our DFT code's HSE06 were 0.8 eV off on average (25%) with oxidised interfaces and 1.3 eV (42%) with stoichiometric ones, mostly too low. In r²SCAN, in two stacks on Ru, a 4 × 4 mesh of k-points lowered the metal's line by 0.12 to 0.13 eV, which can be most of a metal atom's shift, and six of the oxide's by up to 0.06 eV (6% of a shift of 1 eV). In four stacks, twice the area moved eight of the oxide's lines by −0.07 to +0.12 eV. It raised most those whose hole draws part of an electron into the oxide, as happens where the barrier is low. ", "notes": ["No value is given where the hole and its periodic images pull an empty level of the oxide down to the Fermi level, and so draw electrons from the metal, which sudden photoemission need not do. That is so in r²SCAN, LAK and PBEsol for Hf241 in the clean stack and Hf200 in the clean stack.", "A hole within 3.5 Å of the metal can take much of an electron from it. Its value is then that of this well-screened state, which lies up to about 1 eV under the poorly screened one, may hold only part of the line's intensity, and doesn't count in a mean line. That is so in r²SCAN, LAK and PBEsol for Hf143 in the clean stack, Hf154 in the clean stack and Hf154 with the defect.", "With spin, our DFT code's r²SCAN gives some of the clean stack's atoms moments of up to 0.6 μB, which these runs lack."], "conventions": "A shift is positive where the binding energy is higher, and counts from a layer's mean line in the clean stack: Al 2p from that of the electrode and Hf 4f and O 1s from that of the amorphous HfO₂. A mean line is that of the layer's regular inner atoms, with their mean initial state and the mean screening of up to three of them. In the oxide they are those 3 to 5.5 Å from the metal, which screens them more than it would a thick film, and so unevenly that this zero is uncertain by a few tenths of an eV. A shift's initial-state part is that of the core's Kohn–Sham level in the ground state, and its final-state part is the rest, which comes from how the hole is screened. Each binding energy is calculated as a difference from the same line in a gas, and put on an absolute scale by the measured Al 2p at 79.33 eV in Al(C₅H₇O₂)₃ (as given in Schaaf, Lawrence Berkeley Laboratory preprint LBL-4176, 1975, on an old scale that is probably about 0.2 eV low) and O 1s at 539.9 eV in H₂O (as given in Huang, J. Chem. Theory Comput., 20, 7990, 2024). A shift uses no measured value. Bader charges are our DFT code's, in r²SCAN, without the hole. Atoms keep their numbers in the clean stack. A depth counts from the plane that divides two layers, which an interface's own atoms can lie on either side of. Added atoms follow the last. A change is an atom's binding energy with the defect, less its own in the clean stack. Places in Å count from the defect's centre, with z across the layers.", "mean_lines_of_the_clean_stack": [{"line": "Al 2p", "layer": "electrode", "inner_atoms": 8, "of_which_a_hole_counts_in_the_mean": 1, "shift_eV": "the zero", "Al 2p binding energy from the Fermi level, eV": {"r²SCAN": 72.15, "LAK": 72.19, "PBEsol": 72.46}, "standard_deviation_of_their_initial_state_shifts_in_PBEsol_eV": 0.05}, {"line": "Hf 4f", "layer": "amorphous HfO₂", "inner_atoms": 19, "of_which_a_hole_counts_in_the_mean": 0, "shift_eV": "the zero", "standard_deviation_of_their_initial_state_shifts_in_PBEsol_eV": 0.31}, {"line": "O 1s", "layer": "amorphous HfO₂", "inner_atoms": 40, "of_which_a_hole_counts_in_the_mean": 3, "shift_eV": "the zero", "O 1s binding energy from the Fermi level, eV": {"r²SCAN": 531.42, "LAK": 531.39, "PBEsol": 531.46}, "standard_deviation_of_their_initial_state_shifts_in_PBEsol_eV": 0.31, "part of the line that is screening by the other layers, in the continuum model, eV": -0.3}], "the_same_atoms_in_the_clean_stack": [{"atom": "Al85", "place": "in the electrode's outer plane at interface 1", "bonds_angstrom": {"O237": 1.826, "Ti65": 2.757, "Ti63": 2.806, "Ti77": 2.835, "Ti68": 2.881, "Ti81": 3.083, "Ti84": 3.114, "Ti86": 3.123, "Ti88": 3.189}, "bader_charge": -0.21, "Al 2p shift, eV": {"r²SCAN": 0.71, "LAK": 0.68, "PBEsol": 0.67}, "parts_of_PBEsol's_shift_eV": {"initial_state": 0.59, "final_state": 0.08}, "Al 2p binding energy from the Fermi level, eV": {"r²SCAN": 72.86, "LAK": 72.87, "PBEsol": 73.13}}, {"atom": "Hf154", "place": "2.8 Å into the amorphous HfO₂ from the electrode's outer plane at interface 1", "bonds_angstrom": {"O259": 2.04, "O237": 2.074, "O185": 2.08, "O208": 2.082, "O140": 2.157, "O112": 2.259}, "bader_charge": 2.69, "Hf 4f binding energy from the Fermi level, less that of gaseous HfF₄ from the vacuum, eV": {"r²SCAN": -8.24, "LAK": -8.09, "PBEsol": -8.27}, "its_gain_of_electrons_with_the_hole_in_r²SCAN": 0.61}, {"atom": "O218", "place": "2.0 Å into the amorphous HfO₂ from the electrode's outer plane at interface 1", "bonds_angstrom": {"Hf133": 2.0, "Ti86": 2.019, "Hf137": 2.051}, "bond_angles_degrees": [119, 120, 120], "bader_charge": -1.37, "O 1s shift, eV": {"r²SCAN": -0.56, "LAK": -0.6, "PBEsol": -0.51}, "parts_of_PBEsol's_shift_eV": {"initial_state": -0.19, "final_state": -0.32}, "O 1s binding energy from the Fermi level, eV": {"r²SCAN": 530.87, "LAK": 530.79, "PBEsol": 530.95}, "its_gain_of_electrons_with_the_hole_in_r²SCAN": -0.01}, {"atom": "O208", "place": "4.0 Å into the amorphous HfO₂ from the electrode's outer plane at interface 1", "bonds_angstrom": {"Hf155": 2.018, "Hf137": 2.063, "Hf154": 2.082}, "bond_angles_degrees": [105, 117, 138], "bader_charge": -1.31, "O 1s shift, eV": {"r²SCAN": -0.45, "LAK": -0.47, "PBEsol": -0.43}, "parts_of_PBEsol's_shift_eV": {"initial_state": -0.53, "final_state": 0.1}, "O 1s binding energy from the Fermi level, eV": {"r²SCAN": 530.97, "LAK": 530.92, "PBEsol": 531.04}, "its_gain_of_electrons_with_the_hole_in_r²SCAN": 0.0}], "with_the_defect": [{"place": "1.8 Å into the amorphous HfO₂ from the electrode's outer plane at interface 1", "atoms_with_a_hole": [{"atom": "Al85", "which": "1.7 Å from the defect's centre", "place": "in the electrode's outer plane at interface 1", "bonds_angstrom": {"Ti65": 2.845, "Ti77": 2.905, "Ti63": 2.936, "Ti86": 2.961, "Ti68": 3.025, "Ti84": 3.092, "Ti88": 3.11, "Ti81": 3.127, "Hf137": 3.296}, "bader_charge": -1.24, "Al 2p shift, eV": {"r²SCAN": 0.29, "LAK": 0.3, "PBEsol": 0.33}, "parts_of_PBEsol's_shift_eV": {"initial_state": 0.45, "final_state": -0.12}, "Al 2p binding energy from the Fermi level, eV": {"r²SCAN": 72.44, "LAK": 72.49, "PBEsol": 72.79}, "change_eV": {"r²SCAN": -0.42, "LAK": -0.39, "PBEsol": -0.34}, "parts_of_PBEsol's_change_eV": {"initial_state": -0.14, "final_state": -0.2}}, {"atom": "Hf154", "which": "2.2 Å from the defect's centre", "place": "2.8 Å into the amorphous HfO₂ from the electrode's outer plane at interface 1", "bonds_angstrom": {"O259": 2.047, "O185": 2.061, "O208": 2.072, "O112": 2.141, "O140": 2.154}, "bader_charge": 2.48, "Hf 4f binding energy from the Fermi level, less that of gaseous HfF₄ from the vacuum, eV": {"r²SCAN": -8.56, "LAK": -8.41, "PBEsol": -8.53}, "its_gain_of_electrons_with_the_hole_in_r²SCAN": 0.68, "change_eV": {"r²SCAN": -0.33, "LAK": -0.32, "PBEsol": -0.26}, "parts_of_PBEsol's_change_eV": {"initial_state": 0.09, "final_state": -0.35}}, {"atom": "O218", "which": "2.8 Å from the defect's centre", "place": "2.0 Å into the amorphous HfO₂ from the electrode's outer plane at interface 1", "bonds_angstrom": {"Hf133": 2.0, "Ti86": 2.004, "Hf137": 2.034}, "bond_angles_degrees": [116, 121, 122], "bader_charge": -1.37, "O 1s shift, eV": {"r²SCAN": -0.58, "LAK": -0.63, "PBEsol": -0.51}, "parts_of_PBEsol's_shift_eV": {"initial_state": -0.12, "final_state": -0.39}, "O 1s binding energy from the Fermi level, eV": {"r²SCAN": 530.85, "LAK": 530.76, "PBEsol": 530.95}, "its_gain_of_electrons_with_the_hole_in_r²SCAN": -0.02, "change_eV": {"r²SCAN": -0.02, "LAK": -0.03, "PBEsol": 0.0}, "parts_of_PBEsol's_change_eV": {"initial_state": 0.06, "final_state": -0.06}}, {"atom": "O208", "which": "2.4 Å from the defect's centre", "place": "3.9 Å into the amorphous HfO₂ from the electrode's outer plane at interface 1", "bonds_angstrom": {"Hf137": 2.064, "Hf155": 2.072, "Hf154": 2.072}, "bond_angles_degrees": [112, 115, 132], "bader_charge": -1.33, "O 1s shift, eV": {"r²SCAN": -0.54, "LAK": -0.57, "PBEsol": -0.49}, "parts_of_PBEsol's_shift_eV": {"initial_state": -0.41, "final_state": -0.08}, "O 1s binding energy from the Fermi level, eV": {"r²SCAN": 530.88, "LAK": 530.82, "PBEsol": 530.98}, "its_gain_of_electrons_with_the_hole_in_r²SCAN": 0.0, "change_eV": {"r²SCAN": -0.09, "LAK": -0.1, "PBEsol": -0.06}, "parts_of_PBEsol's_change_eV": {"initial_state": 0.12, "final_state": -0.18}}], "near_atoms_angstrom": {"Al85": [0.55, -0.14, -1.57], "Hf137": [-0.75, -1.71, 1.02], "Hf154": [-0.82, 1.72, 1.06], "O208": [-1.28, -0.02, 2.08], "O201": [1.34, -1.06, 1.96], "O218": [-2.52, -1.17, 0.19], "Ti86": [-2.41, -0.25, -1.59], "O185": [0.6, 3.04, 0.37], "O140": [-2.67, 1.68, -0.04], "O259": [0.39, 1.66, 2.71], "O179": [0.72, -3.2, 0.32], "Ti84": [0.67, 2.95, -1.63], "Hf170": [2.61, -2.22, 0.8], "O145": [3.55, -0.42, 0.31], "Ti88": [0.73, -3.24, -1.73], "Hf111": [2.21, 0.44, 3.06], "O106": [2.79, 1.92, 1.86]}, "PBEsol's initial-state changes of the near atoms' lines, with no hole, eV": {"Al85 2p": -0.14, "Hf137 4f": 0.02, "Hf154 4f": 0.09, "O208 1s": 0.12, "O201 1s": 0.09, "O218 1s": 0.06, "Ti86 2p": 0.01, "O185 1s": 0.04, "O140 1s": 0.07, "O259 1s": -0.04, "O179 1s": -0.02, "Ti84 2p": 0.02, "Hf170 4f": -0.07, "O145 1s": -0.03, "Ti88 2p": 0.04, "Hf111 4f": 0.04, "O106 1s": 0.03}}], "agreement_of_the_functionals_on_the_changes": {"margin": 0.1, "all methods": {"on_each_atom's_sign": {"agree": 2, "disagree": 0, "too_close_to_tell": 2}, "on_each_pair's_order": {"agree": 4, "disagree": 0, "too_close_to_tell": 2}}, "LAK against r²SCAN": {"on_each_atom's_sign": {"agree": 2, "disagree": 0, "too_close_to_tell": 2}, "on_each_pair's_order": {"agree": 4, "disagree": 0, "too_close_to_tell": 2}, "mean_difference": 0.005, "mean_absolute_difference_as_percent_of_the_mean_size": 7.0, "mean_absolute_difference_in_changes_between_atoms_as_percent_of_their_mean_size": 9.7}, "PBEsol against r²SCAN": {"on_each_atom's_sign": {"agree": 2, "disagree": 0, "too_close_to_tell": 2}, "on_each_pair's_order": {"agree": 4, "disagree": 0, "too_close_to_tell": 2}, "mean_difference": 0.05, "mean_absolute_difference_as_percent_of_the_mean_size": 23.3, "mean_absolute_difference_in_changes_between_atoms_as_percent_of_their_mean_size": 15.3}}, "median minutes for one hole on 32 CPUs, with each functional starting from the last one's orbitals": {"PBEsol": 22.8, "r²SCAN": 13.7, "LAK": 14.2}, "run_times": ["single points of the ground state in VASP, in PBEsol, then r²SCAN, then LAK, 2 runs (284 to 285 atoms): 2,848 to 4,732 s each on 32 vCPUs (AMD EPYC).", "single points with a core hole in VASP, in PBEsol, then r²SCAN, then LAK, 15 runs (284 to 285 atoms): 1,823 to 8,550 s each on 32 vCPUs (AMD EPYC, Intel Xeon)."]}